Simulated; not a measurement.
{"formula": "Bi2Ti2O7", "space_group": "C2/m", "property": "shifts of the vibrations at Γ with pressure", "method": {"name": "harmonic modes at Γ, from force constants by perturbation theory in r²SCAN, in cells with 2% less and more volume, with the shape and atoms relaxed", "program": "The DFT code, with our own scripts for the modes and their slopes", "known_error": "In our tests on 14 insulators without moments, half of 62 measured slopes, all under 10 cm⁻¹ per GPa, were met within 0.4, and nine in ten within 1.1."}, "notes": ["A Grüneisen parameter is −d ln ν/d ln V, and a slope is that times the frequency over the bulk modulus, both at zero pressure and 0 K.", "In our tests, two codes' Grüneisen parameters differed by up to 0.15 for lines above 170 cm⁻¹, and mostly by up to 0.4 for those from 90 to 150, and none under 90 was compared. For a line near 90 cm⁻¹ that pressure softens fast, they were −5.9 and −4.4.", "Polar modes are taken at their transverse frequencies.", "The cell's angles change too, so the axes' changes needn't add up to the volume's.", "Wavevectors q are in the reciprocal axes of the conventional cell.", "The vibrations are calculated without spin–orbit coupling, which can shift them with such heavy atoms.", "The remaining notes are on the crystal's structure and ground state.", "With spin–orbit coupling a gap in r²SCAN is usually too narrow, so it needn't be nearer the real one than the gap without."], "caution": "Some of these results are doubtful; see the notes after them.", "structure": {"cell": {"a": 7.598, "b": 8.203, "c": 5.18, "beta": 96.2}, "sites": [["Bi", "4g", 0, 0.2845, 0], ["Ti", "4i", 0.2391, 0, 0.4594], ["O", "2c", 0, 0, 0.5], ["O", "4i", 0.3922, 0, 0.7719], ["O", "8j", 0.2254, 0.3279, 0.7408]], "relaxed_in": "r²SCAN", "starting_structure": "a calculated one from the Alexandria database"}, "values": {"highest_mode_slope_cm-1_per_GPa": -4.6, "highest_mode_gruneisen_parameter": -0.17, "least_gruneisen_parameter_of_modes_from_50_cm-1": -7.6, "modes": [{"frequency_cm-1": 66, "symmetry": "Bg", "allowed_in": "Raman", "gruneisen_parameter": -7.6, "slope_cm-1_per_GPa": -16.5, "kinetic_energy_and_motion": "Bi 55%, O 23%, Ti 23%"}, {"frequency_cm-1": 78, "symmetry": "Bg", "allowed_in": "Raman", "gruneisen_parameter": -2.2, "slope_cm-1_per_GPa": -5.8, "kinetic_energy_and_motion": "Bi 78%"}, {"frequency_cm-1": 101, "symmetry": "Bu", "allowed_in": "infrared", "gruneisen_parameter": 2.1, "slope_cm-1_per_GPa": 7.0, "kinetic_energy_and_motion": "O 46%, Ti 28%, Bi 26%; stretches Bi–O"}, {"frequency_cm-1": 113, "symmetry": "Bg", "allowed_in": "Raman", "gruneisen_parameter": -0.5, "slope_cm-1_per_GPa": -1.8, "kinetic_energy_and_motion": "Bi 66%, O 25%"}, {"frequency_cm-1": 118, "symmetry": "Au", "allowed_in": "infrared", "gruneisen_parameter": 0.2, "slope_cm-1_per_GPa": 0.8, "kinetic_energy_and_motion": "O 84%; bends Ti₂O₇ groups"}, {"frequency_cm-1": 137, "symmetry": "Ag", "allowed_in": "Raman", "gruneisen_parameter": 0.8, "slope_cm-1_per_GPa": 3.6, "kinetic_energy_and_motion": "Bi 95%"}, {"frequency_cm-1": 150, "symmetry": "Bu", "allowed_in": "infrared", "gruneisen_parameter": 0.4, "slope_cm-1_per_GPa": 2.0, "kinetic_energy_and_motion": "O 74%, Bi 15%"}, {"frequency_cm-1": 164, "symmetry": "Au", "allowed_in": "infrared", "gruneisen_parameter": 0.3, "slope_cm-1_per_GPa": 1.7, "kinetic_energy_and_motion": "O 52%, Ti 31%, Bi 17%"}, {"frequency_cm-1": 174, "symmetry": "Ag", "allowed_in": "Raman", "gruneisen_parameter": 0.39, "slope_cm-1_per_GPa": 2.2, "kinetic_energy_and_motion": "O 86%; turns Ti₂O₇ groups"}, {"frequency_cm-1": 191, "symmetry": "Bu", "allowed_in": "infrared", "gruneisen_parameter": -0.37, "slope_cm-1_per_GPa": -2.3, "kinetic_energy_and_motion": "O 83%; bends Ti₂O₇ groups"}, {"frequency_cm-1": 198, "symmetry": "Bg", "allowed_in": "Raman", "gruneisen_parameter": 1.79, "slope_cm-1_per_GPa": 11.7, "kinetic_energy_and_motion": "O 89%; stretches Bi–O"}, {"frequency_cm-1": 205, "symmetry": "Au", "allowed_in": "infrared", "gruneisen_parameter": 1.04, "slope_cm-1_per_GPa": 7.0, "kinetic_energy_and_motion": "O 97%; bends Ti₂O₇ groups"}, {"frequency_cm-1": 225, "symmetry": "Bu", "allowed_in": "infrared", "gruneisen_parameter": -0.06, "slope_cm-1_per_GPa": -0.4, "kinetic_energy_and_motion": "O 66%, Ti 28%; bends Ti₂O₇ groups"}, {"frequency_cm-1": 293, "symmetry": "Ag", "allowed_in": "Raman", "gruneisen_parameter": 0.66, "slope_cm-1_per_GPa": 6.4, "kinetic_energy_and_motion": "O 60%, Ti 39%; bends Ti₂O₇ groups"}, {"frequency_cm-1": 309, "symmetry": "Bu", "allowed_in": "infrared", "gruneisen_parameter": 0.3, "slope_cm-1_per_GPa": 3.1, "kinetic_energy_and_motion": "O 77%, Ti 21%; bends Ti₂O₇ groups"}, {"frequency_cm-1": 311, "symmetry": "Bg", "allowed_in": "Raman", "gruneisen_parameter": 2.34, "slope_cm-1_per_GPa": 24.0, "kinetic_energy_and_motion": "O 94%; stretches Bi–O"}, {"frequency_cm-1": 319, "symmetry": "Ag", "allowed_in": "Raman", "gruneisen_parameter": 0.4, "slope_cm-1_per_GPa": 4.2, "kinetic_energy_and_motion": "O 64%, Ti 36%; bends Ti₂O₇ groups"}, {"frequency_cm-1": 342, "symmetry": "Au", "allowed_in": "infrared", "gruneisen_parameter": -0.01, "slope_cm-1_per_GPa": -0.1, "kinetic_energy_and_motion": "O 78%, Ti 22%; bends Ti₂O₇ groups"}, {"frequency_cm-1": 353, "symmetry": "Bu", "allowed_in": "infrared", "gruneisen_parameter": 0.67, "slope_cm-1_per_GPa": 7.8, "kinetic_energy_and_motion": "O 85%; bends Ti₂O₇ groups"}, {"frequency_cm-1": 381, "symmetry": "Ag", "allowed_in": "Raman", "gruneisen_parameter": 1.22, "slope_cm-1_per_GPa": 15.3, "kinetic_energy_and_motion": "O 90%; bends Ti₂O₇ groups"}, {"frequency_cm-1": 418, "symmetry": "Bg", "allowed_in": "Raman", "gruneisen_parameter": 1.04, "slope_cm-1_per_GPa": 14.3, "kinetic_energy_and_motion": "O 99%; bends Ti₂O₇ groups"}, {"frequency_cm-1": 450, "symmetry": "Ag", "allowed_in": "Raman", "gruneisen_parameter": -0.11, "slope_cm-1_per_GPa": -1.6, "kinetic_energy_and_motion": "Ti 68%, O 31%; stretches Ti–O symmetrically"}, {"frequency_cm-1": 498, "symmetry": "Au", "allowed_in": "infrared", "gruneisen_parameter": 0.71, "slope_cm-1_per_GPa": 11.6, "kinetic_energy_and_motion": "O 97%; bends Ti₂O₇ groups"}, {"frequency_cm-1": 563, "symmetry": "Bu", "allowed_in": "infrared", "gruneisen_parameter": 0.21, "slope_cm-1_per_GPa": 3.9, "kinetic_energy_and_motion": "O 66%, Ti 34%; stretches Ti–O antisymmetrically"}, {"frequency_cm-1": 630, "symmetry": "Bu", "allowed_in": "infrared", "gruneisen_parameter": 0.06, "slope_cm-1_per_GPa": 1.3, "kinetic_energy_and_motion": "O 70%, Ti 29%; stretches Ti–O"}, {"frequency_cm-1": 638, "symmetry": "Ag", "allowed_in": "Raman", "gruneisen_parameter": 0.46, "slope_cm-1_per_GPa": 9.7, "kinetic_energy_and_motion": "O 77%, Ti 23%; stretches Ti–O antisymmetrically"}, {"frequency_cm-1": 650, "symmetry": "Au", "allowed_in": "infrared", "gruneisen_parameter": -0.12, "slope_cm-1_per_GPa": -2.6, "kinetic_energy_and_motion": "O 73%, Ti 27%; stretches Ti–O antisymmetrically"}, {"frequency_cm-1": 654, "symmetry": "Bg", "allowed_in": "Raman", "gruneisen_parameter": 0.07, "slope_cm-1_per_GPa": 1.6, "kinetic_energy_and_motion": "O 58%, Ti 41%; stretches Ti–O antisymmetrically"}, {"frequency_cm-1": 783, "symmetry": "Ag", "allowed_in": "Raman", "gruneisen_parameter": -0.09, "slope_cm-1_per_GPa": -2.2, "kinetic_energy_and_motion": "O 89%; stretches Ti–O symmetrically"}, {"frequency_cm-1": 831, "symmetry": "Bu", "allowed_in": "infrared", "gruneisen_parameter": -0.17, "slope_cm-1_per_GPa": -4.6, "kinetic_energy_and_motion": "O 97%; stretches Ti–O"}], "bulk_modulus_GPa": 30, "percent_change_of_axes_for_1_percent_of_volume": {"a": -0.09, "b": 1.11, "c": 0.01}}, "ground_state": {"method": "r²SCAN", "program": "dft", "energy_above_hull_meV_per_atom": 47, "magnetic_order": "none"}, "notes_on_the_results": {"notes": ["Its harmonic spectrum, by frozen waves, has a mode of 36i cm⁻¹ at q = (1, 0, 1/2), so the crystal may distort at 0 K, and all of this is for the undistorted structure.", "The remaining notes are on the crystal's structure and ground state.", "Another structure of this formula, one from the Materials Project in space group Pna2_1, lies 29 meV per atom below the crystal.", "Without spin–orbit coupling, a wide gap in r²SCAN of an oxide of Bi is typically within about 10% of the measured edge of absorption."]}, "run_times": {"this_property": ["r²SCAN relaxation in a fixed cell, 7 runs (11 atoms, 250 k-points): from 12 s (3 steps) to 21 s (6 steps) on 16 vCPUs (AMD EPYC), summing to 1.8 min.", "r²SCAN DFPT Γ-point phonons with their ground state, 3 runs (11 atoms, 54 k-points): 15 to 16 s each on 16 vCPUs (AMD EPYC), summing to 47 s.", "Together these used 41 vCPU-minutes."]}}